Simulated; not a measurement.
{"formula": "CsPd2Hg", "space_group": "R-3m", "property": "plasma frequency and Fermi velocity", "method": {"name": "r²SCAN", "program": "The DFT code and BoltzTraP2 26.3.1", "known_error": "In our tests on 28 metals, its plasma frequencies missed the measured ones by 13% in the median and were mostly too high, most of all in the magnets Fe and FeSn, at 1.7 and 2.6 times the measured."}, "notes": ["BoltzTraP2 interpolated the bands from 196 irreducible k-points. The sums over the Fermi surface are at 300 K, without spin–orbit coupling. The plasma frequency is Drude's, unscreened. All electrons are taken to have one mean free path λ, which isn't calculated. Correlations that make electrons heavier are left out."], "structure": {"cell": {"a": 4.714, "c": 18.668}, "sites": [["Cs", "3a", 0, 0, 0], ["Pd", "6c", 0, 0, 0.1753], ["Hg", "3b", 0, 0, 0.5]], "relaxed_in": "r²SCAN", "starting_structure": "a calculated one from the Alexandria database"}, "values": {"plasma_frequency_eV": 4.75, "rms_fermi_velocity_1e5_m_per_s": 9.52, "resistivity_times_mean_free_path_1e-16_ohm_m2": 20.9, "lowest_plasma_frequency_eV": 1.64, "highest_plasma_frequency_eV": 5.7, "resistivity_times_mean_free_path_along_best_axis_1e-16_ohm_m2": 14.6, "resistivity_times_mean_free_path_along_worst_axis_1e-16_ohm_m2": 138}, "ground_state": {"method": "r²SCAN", "program": "dft", "energy_above_hull_meV_per_atom": 0, "magnetic_order": "none"}, "notes_on_the_results": {"notes": ["The plasma frequency is 5.70 eV in the ab plane and 1.64 along c, with a root mean square of 4.75. On their own k-mesh, these sums have 0.28 states per eV and atom at the Fermi level.", "The resistivity times λ is 14.6 × 10⁻¹⁶ Ω m² in the ab plane and 138 along c, with a harmonic mean of 20.9."]}, "run_times": {"this_property": ["r²SCAN single point with band energies, 3 runs (4 atoms, 500 k-points): from 21 s (bands at 196 k-points) to 25 s (bands at 80 k-points) on 4 vCPUs (Intel Xeon), summing to 68 s.", "BoltzTraP2, band interpolation and Boltzmann transport, 2 runs (4 atoms, 2 bands): 8 s (80 irreducible k-points) and 10 s (196 irreducible k-points) on 4 vCPUs (AMD EPYC).", "Together these used 5.7 vCPU-minutes."]}}